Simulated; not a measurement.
{"formula": "MgAu6Ge", "space_group": "P4/mmm", "property": "band gap", "method": {"name": "HSE06, without phonons or spin–orbit coupling", "program": "dft", "known_error": "In our tests HSE06 closed several narrow gaps, of up to 0.3 eV, and an optical one of 0.75 eV. A zero can also be false where the real crystal has a lower symmetry."}, "structure": {"cell": {"a": 4.109, "c": 8.327}, "sites": [["Mg", "1a", 0, 0, 0], ["Au", "1c", 0.5, 0.5, 0], ["Au", "1d", 0.5, 0.5, 0.5], ["Au", "4i", 0, 0.5, 0.2448], ["Ge", "1b", 0, 0, 0.5]], "relaxed_in": "r²SCAN", "starting_structure": "a calculated one from the Alexandria database"}, "values": {"band_gap_eV": 0.0, "band_gap_with_spin_orbit_eV": null}, "ground_state": {"method": "r²SCAN", "program": "dft", "energy_above_hull_meV_per_atom": 102, "band_gap_eV": 0.0, "band_gap_with_spin_orbit_eV": 0.0, "magnetic_order": "none"}, "notes_on_the_results": {"notes": ["HSE06 with spin–orbit coupling wasn't run, since so plain a metal would have no gap with it either."]}, "run_times": {"this_property": ["HSE06 single point with band energies (8 atoms, 128 k-points, bands at 10 k-points): 25 s on 16 vCPUs (Intel Xeon)."]}}